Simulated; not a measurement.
{"formula": "Hf2VZn", "space_group": "P4/mmm", "property": "optical response and colour of a metal", "method": {"name": "r²SCAN", "program": "dft", "known_error": "In our tests on 21 metals, its reflectance near 633 nm missed the measured one by 4 percentage points in the median, but by 19 to 28 in copper, TiN and AuAl₂, and in an earlier test by 38 in VN."}, "notes": ["The spectrum is that of independent particles, without local fields or spin–orbit coupling. The free electrons' damping isn't calculated, but taken as 0.1 eV. The transitions between bands are smeared by 0.1 eV, and their lifetimes, which would smooth peaks and dips, are left out.", "A reflectance is a flat surface's at normal incidence, and the colour is that of its mirror reflection in daylight. They and ε are means over polarisations. The film is free-standing and has that mean ε, and the sunlight is AM1.5G. The sphere is far smaller than the wavelength, and a value for a range is a mean over photon energy. The dip is the lowest clear local minimum from 390 to 750 nm, and its place is only rough.", "These are the figures of the magnetic order that is given, and can change much with that order. The plasma energy and colour can be far off if the moments are false.", "The lowest plasmon is taken as the first energy at which ε₁ rises through zero with an ε₂ under 2, or under 5 if that zero is sharp. The strongest peak of energy loss can lie far higher. Over 8 eV ε₁ often grazes zero, so the plasmon can be many eV wide, and another zero could have counted. Its energy hasn't been tested against measurement.", "The remaining notes are on the crystal's structure and ground state.", "r²SCAN can give a metal moments that are too large, or that the real one lacks, and can choose the wrong order."], "structure": {"cell": {"a": 3.309, "c": 6.686}, "sites": [["Hf", "2g", 0, 0, 0.2519], ["V", "1c", 0.5, 0.5, 0], ["Zn", "1d", 0.5, 0.5, 0.5]], "relaxed_in": "r²SCAN", "starting_structure": "a calculated one from the Alexandria database"}, "values": {"unscreened_plasma_energy_of_free_electrons_eV": 2.1, "least_unscreened_plasma_energy_over_polarisations_eV": 1.84, "polarisation_of_plasmon_and_onset": "across c", "lowest_plasmon_eV": 16.1, "interband_onset_eV": null, "reflectance_percent": {"450 nm": 48, "550 nm": 49, "633 nm": 51, "650 nm": 50}, "permittivity_at_633_nm": {"ε1": 7.2, "ε2": 21}, "dip_in_reflectance": {"wavelength_nm": 480, "reflectance_percent": 46}, "interband_ε2": {"0.5 eV": 65, "0.75 eV": 43, "1 eV": 30, "1.25 eV": 21, "1.5 eV": 18, "2 eV": 21, "3 eV": 16, "5 eV": 8.5}, "colour_CIELAB": {"L*": 76, "a*": 2, "b*": 2, "C*": 3}, "sunlight_absorbed_by_an_opaque_piece_percent": 48, "daylight_through_a_10_nm_film_percent": 24, "width_of_hyperbolic_range_eV": 0.0, "absorption_of_a_small_sphere_in_water_um2_per_um3": {"400 to 700 nm": 12, "700 to 1350 nm": 5.5}, "mean_interband_ε2_from_800_to_2500_nm": 33}, "ground_state": {"method": "r²SCAN", "program": "dft", "energy_above_hull_meV_per_atom": 0, "magnetic_order": "antiferromagnetic"}, "notes_on_the_results": {"notes": ["The free electrons' plasma energy is 2.10 eV (2.2 across c and 1.8 along c). The plasmon is given for light polarised across c, where the crystal conducts best. That polarisation's ε₁ first rises through zero at 0.24 eV, but with an ε₂ of 130 that is too damped to count as a plasmon. The lowest zero that is sharp, or has little loss, is the plasmon at 16.10 eV.", "For light polarised across c, the ε₂ of the transitions between bands is already over 1 at 0.3 eV, the lowest energy that is looked at, so no onset is given. A clear window, in which it stays under 1 just above the plasmon, is looked for only where the plasmon lies under 5 eV.", "At 633 nm, depending on the polarisation, it reflects 53% across c and 48% along c, a contrast of 5 points.", "The absorption of a small sphere of it in water has no strong, clear peak between 0.5 and 5 eV, but rises to 63 μm² per μm³ by 5 eV. The sphere's plasmon needs ε₁ near −3.5 and a small ε₂.", "From 0.83 eV to 1.11 eV, ε₁ is negative for one polarisation and positive for another, and that is the widest of several such stretches. But to count as hyperbolic it has to be larger in size than ε₂ in both, and no such range is 0.05 eV wide. Within that stretch it comes nearest at 1.04 eV, where ε is −1.2 + 30i across c and 0.86 + 23i along c."]}, "run_times": {"this_property": ["r²SCAN single point with independent-particle optics (8 atoms, 1,568 k-points, 392-point k-mesh for the optics, 153 bands, k·p interpolation between the k-points, spin-polarised): 81 s on 16 vCPUs (AMD EPYC)."]}}